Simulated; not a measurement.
{"material": "GaN/In₀.₁₂₅Al₀.₂₅Ga₀.₆₂₅N on In₀.₁₂₅Ga₀.₈₇₅N(0001)", "family": "junctions of wurtzite nitrides and oxides", "design": {"substrate": "In0.125Ga0.875N", "face": "0001", "first": "GaN", "second": "In0.125Al0.25Ga0.625N"}, "junction": "GaN/In₀.₁₂₅Al₀.₂₅Ga₀.₆₂₅N on In₀.₁₂₅Ga₀.₈₇₅N(0001)", "substrate": "In0.125Ga0.875N", "face": "0001", "method": "VASP. Each layer is strained to the substrate's lattice and relaxed in r²SCAN+rVV10. Its band edges are HSE06's, plus the shift that spin–orbit coupling gives the valence edge in r²SCAN. A superlattice of the two, relaxed in r²SCAN, lines them up. An alloy's conduction edge is the centre of its lowest unfolded valley.", "check_against_measurements": {"summary": "Against ten measured wurtzite junctions, all with GaN or ZnO as one side, changes in the barrier for holes were worse than predicting none. That comes from ScAlN on GaN, which missed a second-hand value (Jin et al., 2020, as quoted by Lonergan et al., 2026) by 0.79 eV. Our DFT code gives the same barrier within 0.01, and the cause is unchecked. Scandium was left out of these rules after that was seen. The other nine missed by 0.07 on average, where their measured barriers average only 0.11 and none is over 0.25, so they miss the bar too. Of four barriers for electrons, two came out at about half the measured value, and one at over twice it. Larger barriers are unchecked, and the gaps weren't scored.", "properties": {"barrier for electrons": {"bar": "missed, with only four measured junctions against the six needed, which were 0.18 eV off on barriers that average 0.33", "least_change_taken_as_resolved": "0.35 eV"}, "barrier for holes": {"bar": "missed, with an error in a change of 0.25 eV, or 0.09 without one junction with scandium, where predicting no change has 0.17 and the bar is half of that", "least_change_taken_as_resolved": "0.35 eV"}}, "failed": {"barrier for holes, counting one junction with scandium, which was then left out of the family": "an error in a change of 0.25 eV, against a bar of 0.09 and 0.17 for predicting no change"}}, "limits": "The atoms are at rest and the interfaces abrupt. Each layer is taken as coherent and uniform, whether or not it could be grown so. This method's gaps are mostly too small, by up to about 0.3 eV in cubic III–V compounds, 0.5 in cubic II–VI ones and 0.9 in ZnO, so it can close a narrow gap that is really open. On this polar face the layers' polarisation gives them fields. The barriers are the steps at the interfaces, without those. An alloy's small cell can split its top valence bands without any strain, which lifts its valence edge. The small cell also mixes the valleys, so the conduction edge can lie 0.3 eV above the cell's lowest level, and is then uncertain by about 0.1. The line-up is the mean over two cuts of the alloy's cell, of which the first is shown.", "definition": "A barrier is the step in energy that a carrier meets in passing from the first layer into the second, as the mean of the superlattice's two interfaces. For electrons it is the second layer's conduction edge less the first's, and for holes the first layer's valence edge less the second's.", "barriers_eV": {"HSE06": {"electrons": -0.021, "holes": 0.127}, "HSE06 with spin–orbit coupling": {"electrons": -0.021, "holes": 0.127}}, "alignment_as_calculated": "of type II, with electrons in the second layer and holes in the first, whose edges lie 3.02 eV apart, though its smaller barrier is near enough to zero for the method's error to change the type", "fields_along_0001_in_the_superlattices_layers_MV_per_cm": [0.1, 0.4], "first_layer": {"material": "GaN", "cell": "four atoms", "unstrained_a_by_Vegards_law_A": 3.182, "mean_strain_in_plane_percent": 1.41, "strain_along_growth_axis_percent": -0.66, "mean_tensile_stress_in_plane_GPa": 6.1, "mean_bond_lengths_A": {"Ga–N": 1.961}, "band_gap_eV": {"HSE06": 3.039, "HSE06 with spin–orbit coupling": 3.04}, "HSE06_valleys_above_conduction_edge_eV": {"Γ": [0.0], "U": [2.31, 2.31, 2.31], "M": [3.06, 3.06, 3.06], "K": [3.4]}, "r2SCAN_splitting_of_top_two_valence_bands_eV": 0.077, "structure_before_relaxing": {"cell_A": [[3.227, 0.0, 0.0], [-1.614, 2.795, 0.0], [0.0, 0.0, 5.138]], "symbols": ["Ga", "N", "Ga", "N"], "positions_A": [[-0.0, 1.863, 1.284], [-0.0, 1.863, 3.211], [1.614, 0.932, 3.853], [1.614, 0.932, 0.642]]}, "structure_after_relaxing": {"cell_A": [[3.227, 0.0, 0.0], [-1.614, 2.795, 0.0], [0.0, 0.0, 5.147]], "symbols": ["Ga", "N", "Ga", "N"], "positions_A": [[0.0, 1.863, 1.274], [0.0, 1.863, 3.23], [1.614, 0.932, 3.847], [1.614, 0.932, 0.656]]}}, "second_layer": {"material": "In0.125Al0.25Ga0.625N", "cell": "one special quasirandom structure of 32 atoms", "unstrained_a_by_Vegards_law_A": 3.207, "mean_strain_in_plane_percent": 0.62, "strain_along_growth_axis_percent": -0.19, "mean_tensile_stress_in_plane_GPa": 2.8, "mean_bond_lengths_A": {"Al–N": 1.908, "Ga–N": 1.964, "In–N": 2.108}, "band_gap_eV": {"HSE06": 3.145, "HSE06 with spin–orbit coupling": 3.146}, "HSE06_valleys_above_conduction_edge_eV": {"Γ": [0.0], "U": [2.18, 2.21, 2.21], "M": [3.02, 2.98, 3.03], "K": [3.08]}, "r2SCAN_splitting_of_top_two_valence_bands_by_strain_and_the_cells_low_symmetry_eV": 0.034, "structure_before_relaxing": {"cell_A": [[6.454, 0.0, 0.0], [-3.227, 5.589, 0.0], [0.0, 0.0, 10.351]], "symbols": ["In", "N", "Al", "N", "Ga", "N", "Ga", "N", "Al", "N", "In", "N", "Ga", "N", "Ga", "N", "Ga", "N", "Ga", "N", "Ga", "N", "Al", "N", "Ga", "N", "Ga", "N", "Ga", "N", "Al", "N"], "positions_A": [[-0.0, 1.863, 1.294], [-0.0, 1.863, 3.235], [1.614, 0.932, 3.882], [1.614, 0.932, 0.647], [-0.0, 1.863, 6.47], [-0.0, 1.863, 8.41], [1.614, 0.932, 9.057], [1.614, 0.932, 5.823], [-1.614, 4.658, 1.294], [-1.614, 4.658, 3.235], [-0.0, 3.726, 3.882], [-0.0, 3.726, 0.647], [-1.614, 4.658, 6.47], [-1.614, 4.658, 8.41], [-0.0, 3.726, 9.057], [-0.0, 3.726, 5.823], [3.227, 1.863, 1.294], [3.227, 1.863, 3.235], [4.84, 0.932, 3.882], [4.84, 0.932, 0.647], [3.227, 1.863, 6.47], [3.227, 1.863, 8.41], [4.84, 0.932, 9.057], [4.84, 0.932, 5.823], [1.614, 4.658, 1.294], [1.614, 4.658, 3.235], [3.227, 3.726, 3.882], [3.227, 3.726, 0.647], [1.614, 4.658, 6.47], [1.614, 4.658, 8.41], [3.227, 3.726, 9.057], [3.227, 3.726, 5.823]]}, "structure_after_relaxing": {"cell_A": [[6.454, 0.0, 0.0], [-3.227, 5.589, 0.0], [0.0, 0.0, 10.37]], "symbols": ["In", "N", "Al", "N", "Ga", "N", "Ga", "N", "Al", "N", "In", "N", "Ga", "N", "Ga", "N", "Ga", "N", "Ga", "N", "Ga", "N", "Al", "N", "Ga", "N", "Ga", "N", "Ga", "N", "Al", "N"], "positions_A": [[-0.008, 1.843, 1.262], [0.032, 1.741, 3.38], [1.613, 0.914, 3.896], [1.715, 0.843, 0.605], [0.009, 1.835, 6.513], [-0.03, 1.832, 8.486], [1.638, 0.922, 9.046], [1.626, 0.915, 5.816], [-1.625, 4.674, 1.243], [-1.708, 4.764, 3.146], [-0.007, 3.764, 3.911], [-0.041, 3.855, 0.634], [-1.633, 4.66, 6.515], [-1.667, 4.637, 8.457], [-0.005, 3.744, 9.044], [0.006, 3.726, 6.036], [3.226, 1.853, 1.272], [3.19, 1.842, 3.265], [4.834, 0.922, 3.912], [4.728, 0.887, 0.531], [3.225, 1.867, 6.474], [3.259, 1.894, 8.44], [4.817, 0.925, 9.03], [4.836, 0.917, 5.876], [1.623, 4.676, 1.22], [1.71, 4.724, 3.168], [3.233, 3.745, 3.843], [3.266, 3.734, 0.613], [1.641, 4.655, 6.534], [1.667, 4.673, 8.49], [3.23, 3.718, 9.073], [3.23, 3.727, 5.82]]}}, "superlattice_before_relaxing": {"cell_A": [[6.454, 0.0, 0.0], [-3.227, 5.589, 0.0], [0.0, 0.0, 30.996]], "symbols": ["Ga", "N", "Ga", "N", "Ga", "N", "Ga", "N", "Ga", "N", "Ga", "N", "Ga", "N", "Ga", "N", "Ga", "N", "Ga", "N", "Ga", "N", "Ga", "N", "Ga", "N", "Ga", "N", "Ga", "N", "Ga", "N", "Ga", "N", "Ga", "N", "Ga", "N", "Ga", "N", "Ga", "N", "Ga", "N", "Ga", "N", "Ga", "N", "In", "N", "Al", "N", "Ga", "N", "Ga", "N", "Al", "N", "In", "N", "Ga", "N", "Ga", "N", "Ga", "N", "Ga", "N", "Ga", "N", "Al", "N", "Ga", "N", "Ga", "N", "Ga", "N", "Al", "N", "In", "N", "Al", "N", "Al", "N", "In", "N", "Ga", "N", "Ga", "N", "Ga", "N", "Ga", "N"], "positions_A": [[-0.0, 1.863, 1.274], [0.0, 1.863, 3.23], [1.614, 0.932, 3.847], [1.614, 0.932, 0.656], [-0.0, 1.863, 6.421], [0.0, 1.863, 8.377], [1.614, 0.932, 8.994], [1.614, 0.932, 5.803], [-0.0, 1.863, 11.567], [0.0, 1.863, 13.524], [1.614, 0.932, 14.141], [1.614, 0.932, 10.95], [-1.614, 4.658, 1.274], [-1.613, 4.658, 3.23], [-0.0, 3.726, 3.847], [-0.0, 3.726, 0.656], [-1.614, 4.658, 6.421], [-1.613, 4.658, 8.377], [-0.0, 3.726, 8.994], [-0.0, 3.726, 5.803], [-1.614, 4.658, 11.567], [-1.613, 4.658, 13.524], [-0.0, 3.726, 14.141], [-0.0, 3.726, 10.95], [3.227, 1.863, 1.274], [3.227, 1.863, 3.23], [4.84, 0.932, 3.847], [4.84, 0.932, 0.656], [3.227, 1.863, 6.421], [3.227, 1.863, 8.377], [4.84, 0.932, 8.994], [4.84, 0.932, 5.803], [3.227, 1.863, 11.567], [3.227, 1.863, 13.524], [4.84, 0.932, 14.141], [4.84, 0.932, 10.95], [1.614, 4.658, 1.274], [1.614, 4.658, 3.23], [3.227, 3.726, 3.847], [3.227, 3.726, 0.656], [1.614, 4.658, 6.421], [1.614, 4.658, 8.377], [3.227, 3.726, 8.994], [3.227, 3.726, 5.803], [1.614, 4.658, 11.567], [1.614, 4.658, 13.524], [3.227, 3.726, 14.141], [3.227, 3.726, 10.95], [-0.008, 1.843, 16.703], [0.032, 1.741, 18.821], [1.613, 0.914, 19.337], [1.715, 0.843, 16.046], [0.009, 1.835, 21.954], [-0.03, 1.832, 23.927], [1.638, 0.922, 24.487], [1.626, 0.915, 21.257], [-1.625, 4.674, 16.684], [-1.708, 4.764, 18.587], [-0.007, 3.764, 19.352], [-0.041, 3.855, 16.074], [-1.633, 4.66, 21.956], [-1.667, 4.637, 23.898], [-0.005, 3.744, 24.484], [0.006, 3.726, 21.477], [3.226, 1.853, 16.713], [3.19, 1.842, 18.705], [4.834, 0.922, 19.353], [4.728, 0.887, 15.971], [3.225, 1.867, 21.915], [3.259, 1.894, 23.881], [4.817, 0.925, 24.471], [4.836, 0.917, 21.317], [1.623, 4.676, 16.66], [1.71, 4.724, 18.609], [3.233, 3.745, 19.284], [3.266, 3.734, 16.054], [1.641, 4.655, 21.974], [1.667, 4.673, 23.931], [3.23, 3.718, 24.514], [3.23, 3.727, 21.261], [-0.008, 1.843, 27.073], [0.032, 1.741, 29.191], [1.613, 0.914, 29.707], [1.715, 0.843, 26.416], [-1.625, 4.674, 27.054], [-1.708, 4.764, 28.957], [-0.007, 3.764, 29.722], [-0.041, 3.855, 26.444], [3.226, 1.853, 27.083], [3.19, 1.842, 29.076], [4.834, 0.922, 29.723], [4.728, 0.887, 26.341], [1.623, 4.676, 27.031], [1.71, 4.724, 28.979], [3.233, 3.745, 29.654], [3.266, 3.734, 26.424]]}, "superlattice_after_relaxing": {"cell_A": [[6.454, 0.0, 0.0], [-3.227, 5.589, 0.0], [0.0, 0.0, 30.996]], "symbols": ["Ga", "N", "Ga", "N", "Ga", "N", "Ga", "N", "Ga", "N", "Ga", "N", "Ga", "N", "Ga", "N", "Ga", "N", "Ga", "N", "Ga", "N", "Ga", "N", "Ga", "N", "Ga", "N", "Ga", "N", "Ga", "N", "Ga", "N", "Ga", "N", "Ga", "N", "Ga", "N", "Ga", "N", "Ga", "N", "Ga", "N", "Ga", "N", "In", "N", "Al", "N", "Ga", "N", "Ga", "N", "Al", "N", "In", "N", "Ga", "N", "Ga", "N", "Ga", "N", "Ga", "N", "Ga", "N", "Al", "N", "Ga", "N", "Ga", "N", "Ga", "N", "Al", "N", "In", "N", "Al", "N", "Al", "N", "In", "N", "Ga", "N", "Ga", "N", "Ga", "N", "Ga", "N"], "positions_A": [[0.011, 1.833, 1.281], [0.004, 1.844, 3.239], [1.616, 0.929, 3.864], [1.626, 0.912, 0.598], [0.0, 1.861, 6.419], [-0.001, 1.862, 8.372], [1.611, 0.93, 8.988], [1.617, 0.93, 5.814], [0.0, 1.866, 11.569], [0.001, 1.87, 13.537], [1.634, 0.923, 14.107], [1.609, 0.932, 10.942], [-1.628, 4.663, 1.305], [-1.624, 4.659, 3.253], [0.001, 3.718, 3.835], [0.002, 3.725, 0.814], [-1.61, 4.653, 6.419], [-1.611, 4.656, 8.372], [0.001, 3.724, 8.987], [0.0, 3.721, 5.795], [-1.617, 4.655, 11.548], [-1.619, 4.654, 13.494], [-0.006, 3.751, 14.133], [0.0, 3.725, 10.942], [3.221, 1.858, 1.262], [3.225, 1.86, 3.225], [4.84, 0.93, 3.857], [4.833, 0.918, 0.661], [3.228, 1.858, 6.432], [3.228, 1.86, 8.381], [4.843, 0.929, 8.99], [4.839, 0.931, 5.809], [3.225, 1.87, 11.543], [3.224, 1.876, 13.489], [4.818, 0.928, 14.101], [4.843, 0.931, 10.947], [1.632, 4.657, 1.312], [1.627, 4.656, 3.257], [3.229, 3.717, 3.867], [3.231, 3.725, 0.625], [1.611, 4.654, 6.416], [1.612, 4.657, 8.37], [3.226, 3.727, 8.981], [3.228, 3.719, 5.816], [1.615, 4.653, 11.555], [1.618, 4.651, 13.508], [3.232, 3.725, 14.139], [3.225, 3.729, 10.93], [0.003, 1.85, 16.718], [0.033, 1.745, 18.835], [1.612, 0.919, 19.351], [1.714, 0.843, 16.043], [0.009, 1.838, 21.955], [-0.031, 1.834, 23.925], [1.638, 0.925, 24.48], [1.626, 0.919, 21.265], [-1.621, 4.683, 16.702], [-1.708, 4.771, 18.602], [-0.011, 3.767, 19.365], [-0.041, 3.861, 16.09], [-1.633, 4.664, 21.958], [-1.668, 4.64, 23.896], [-0.005, 3.747, 24.476], [0.006, 3.729, 21.485], [3.219, 1.854, 16.729], [3.187, 1.845, 18.72], [4.834, 0.926, 19.362], [4.733, 0.888, 16.03], [3.224, 1.87, 21.918], [3.259, 1.897, 23.879], [4.817, 0.928, 24.464], [4.835, 0.922, 21.324], [1.621, 4.675, 16.69], [1.708, 4.726, 18.633], [3.233, 3.748, 19.297], [3.266, 3.742, 16.109], [1.641, 4.659, 21.976], [1.667, 4.675, 23.928], [3.23, 3.721, 24.506], [3.23, 3.73, 21.27], [-0.009, 1.845, 27.055], [0.031, 1.741, 29.17], [1.613, 0.914, 29.68], [1.714, 0.844, 26.405], [-1.627, 4.676, 27.038], [-1.712, 4.764, 28.937], [-0.009, 3.765, 29.691], [-0.042, 3.857, 26.434], [3.225, 1.856, 27.065], [3.188, 1.844, 29.055], [4.833, 0.923, 29.699], [4.726, 0.888, 26.33], [1.624, 4.676, 27.015], [1.712, 4.724, 28.961], [3.233, 3.744, 29.64], [3.266, 3.736, 26.41]]}, "run_times": ["r²SCAN+rVV10 relaxation of a strained layer in VASP, 2 runs (4 to 32 atoms): 197 to 1,355 s each on 16 vCPUs (AMD EPYC, Intel Xeon).", "r²SCAN and HSE06 levels of a strained layer in VASP, 2 runs (4 to 32 atoms): 543 to 3,198 s each on 16 vCPUs (AMD EPYC, Intel Xeon).", "r²SCAN levels of a strained layer, without and with spin–orbit coupling, in VASP, 2 runs (4 to 32 atoms): 55 to 1,081 s each on 16 vCPUs (AMD EPYC).", "r²SCAN relaxation of the superlattice in VASP, 2 runs (96 atoms): 1,419 to 1,520 s each on 60 vCPUs (AMD EPYC, Intel Xeon)."]}